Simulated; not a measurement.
{"formula": "Cu2CrS4", "space_group": "I-42m", "property": "one free layer's structure and bands, and the energy to peel it off the crystal", "method": {"name": "r²SCAN+rVV10, with HSE06 for the gap that is marked so", "program": "dft", "known_error": "In our tests its exfoliation energies lay within the wide scatter of measurements for three crystals and 35% under the one measurement for a fourth, the gaps of 11 monolayers were on average a fifth narrower than tunnelling spectra give on a substrate (which itself narrows them), and the ionisation energies of three dichalcogenides were within 0.15 eV of the usual values on a substrate, so that with the narrow gaps their affinities came out 0.4 to 0.6 eV too large, while wide-gap BN's ionisation energy was 1.5 eV too small. Those tests were all without HSE06."}, "notes": ["The layer's values leave out spin–orbit coupling.", "The shortest contact between the crystal's layers is S–S.", "The layer was relaxed with about 14 Å of vacuum between its images, keeping its symmetry, and wasn't tested for distortions or unstable vibrations. Its cell is converged to about 0.3% by its stress, with any steps made between relaxations in fixed cells.", "The space group and the ground state are the bulk crystal's, as are the sizes of the errors in the later notes, though their warnings about the method hold for the layer too.", "The remaining notes are on the crystal's structure and ground state.", "r²SCAN+rVV10 puts Cu's and Ag's filled d levels too high, so such a compound's gap is typically 0.6 to 1.1 eV too narrow, and can close."], "caution": "Some of these results are doubtful; see the notes after them.", "structure": {"free_layer": {"layer_group_in_its_standard_setting": "p-42m", "cell": {"a": 5.217, "b": 5.217, "gamma": 90.0}, "columns": ["element", "x", "y", "height_Å"], "atoms": [["Cu", 0.0, 0.5, 0.0], ["Cu", 0.5, 0.0, 0.0], ["Cr", 0.5, 0.5, 0.0], ["S", 0.27, 0.73, -1.278], ["S", 0.73, 0.27, -1.278], ["S", 0.27, 0.27, 1.278], ["S", 0.73, 0.73, 1.278]], "relaxed_in": "r²SCAN+rVV10"}, "bulk_crystal": {"cell": {"a": 5.217, "c": 9.947}, "sites": [["Cu", "4c", 0, 0.5, 0], ["Cr", "2a", 0, 0, 0], ["S", "8i", 0.2299, 0.2299, 0.1286]], "relaxed_in": "r²SCAN+rVV10", "starting_structure": "a guess, made by putting other elements into another crystal's structure, and relaxing or resizing it with learned potentials"}}, "values": {"exfoliation_energy_meV_per_Å2": 21.7, "exfoliation_energy_meV_per_atom": 84, "layer_band_gap_eV": 0.46, "layer_gap_is_direct": false, "layer_least_direct_gap_eV": 0.86, "layer_valence_top_at": "M", "layer_conduction_bottom_at": "Γ", "layer_band_gap_hse06_eV": 1.25, "layer_ionisation_energy_eV": 5.57, "layer_electron_affinity_eV": 5.11, "layer_magnetic_order": "none", "layer_thickness_between_outermost_nuclei_Å": 2.56, "layer_strain_when_freed_percent": 0.0, "layer_spacing_in_the_crystal_Å": 4.97, "shortest_contact_between_layers_Å": 3.56}, "ground_state": {"method": "r²SCAN+rVV10", "program": "dft", "energy_above_hull_meV_per_atom": 146, "magnetic_order": "none"}, "notes_on_the_results": {"notes": ["Where the edges lie is less sure than the gap, since other valleys may come close.", "In HSE06, by the DFT code, at the same positions and without spin–orbit coupling, the layer's gap is 1.25 eV, indirect by 0.40 eV. The crystal's gap in HSE06 is 1.15 eV."]}, "run_times": {"this_property": ["r²SCAN+rVV10 single point, 7 runs (7 atoms): from 11 s (36 k-points, cell with vacuum) to 28 s (288 k-points) on 4 vCPUs (AMD EPYC), summing to 2.1 min.", "r²SCAN+rVV10 relaxation in a fixed cell, 2 runs (7 atoms, 36 k-points, cell with vacuum, 3 steps): 11 to 13 s each on 4 vCPUs (AMD EPYC).", "r²SCAN+rVV10 single point with band energies, 2 runs (7 atoms, 36 k-points, cell with vacuum): 20 s (bands at 9 k-points) and 29 s (bands at 40 k-points) on 4 vCPUs (AMD EPYC).", "HSE06 single point with band energies, 2 runs (7 atoms): 29 s (5×5×5 k-mesh, bands at 3 k-points) and 43 s (36 k-points, bands at 2 k-points) on 16 vCPUs (AMD EPYC).", "Together these used 32 vCPU-minutes."]}}